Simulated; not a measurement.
{"formula": "Ba3Pt4Sb4", "space_group": "Immm", "property": "orbital make-up of the electronic states", "method": {"name": "r²SCAN+rVV10, with Löwdin's projections of the states", "program": "our DFT code", "known_error": "In our tests on 61 crystals, our DFT code and VASP agreed within 0.05 eV on a centre and 1 point on a share nine times in ten, but another choice of orbitals often changes a share by 10 to 60% of itself, and typically moves a centre by 0.1 eV, or by 0.3 for an early metal's d and 0.7 for a metal's p."}, "notes": ["Our DFT code projects the states on free atoms' orbitals, made orthogonal by Löwdin's method, and our own script averages over energy, so counts and shares are approximate.", "A shell's centre is the mean energy of the middle 80% of its filled states, over all its element's atoms, and its marks are the means around their 10% and 90% points. Its count includes its share of the bonds, so a formally empty shell has one too.", "Energies are from the Fermi level, and states are counted down to −12 eV, or −17 for Ba 5p, Sb 5s and Sb 5p. A shell may have gaps between its marks, so its centre is a mean and needn't be a level. Weight in a distant band can pull a mark far out, and the centre too.", "Densities of states are of both spins, and are converged to about 5%, except beside narrow peaks and in dips. Those at the Fermi level are averaged over about 0.1 eV, so beside a steep edge they take in its tail.", "The rest of the states lies in shells that aren't named, such as most elements' outer s, or in no orbital, as between the atoms. Most metals' empty p shells aren't projected on, so their neighbours' counts and shares take in part of that weight.", "The empty d shell of Ba is projected on for the shares, and not for the counts.", "The d shell of Ba is wide enough to take in part of the neighbours' states, so its weight at the Fermi level can be too high.", "These states are calculated without spin–orbit coupling, which would split Ba 5p, Pt 5d and Sb 5p."], "structure": {"cell": {"a": 4.717, "b": 4.85, "c": 25.926}, "sites": [["Ba", "2a", 0, 0, 0], ["Ba", "4j", 0.5, 0, 0.145], ["Pt", "4i", 0, 0, 0.4474], ["Pt", "4j", 0.5, 0, 0.298], ["Sb", "4i", 0, 0, 0.2491], ["Sb", "4j", 0.5, 0, 0.4023]], "relaxed_in": "r²SCAN+rVV10", "starting_structure": "a calculated one from the Alexandria database"}, "values": {"filled_shells": {"Ba 5p": {"electrons_per_atom": 6.0, "centre_eV": -13.48, "lower_mark_eV": -13.7, "upper_mark_eV": -12.8}, "Pt 5d": {"electrons_per_atom": 9.2, "centre_eV": -3.17, "lower_mark_eV": -4.9, "upper_mark_eV": -1.4}, "Sb 5s": {"electrons_per_atom": 1.7, "centre_eV": -9.55, "lower_mark_eV": -11.6, "upper_mark_eV": -3.8}, "Sb 5p": {"electrons_per_atom": 3.8, "centre_eV": -3.2, "lower_mark_eV": -6.4, "upper_mark_eV": -0.6}}, "states_at_the_fermi_level_per_eV_per_atom": 0.32, "mean_states_per_eV_per_atom_in_ranges_from_the_fermi_level": {"−1.5 to 0 eV": 0.6, "−0.3 to 0 eV": 0.41, "0 to 0.3 eV": 0.36, "0 to 1.5 eV": 0.39}, "shares_at_the_fermi_level_percent": {"Sb 5p": 40, "Pt 5d": 30, "Ba 5d": 18, "Sb 5s": 4, "the rest": 8}, "states_at_the_fermi_level_per_eV_per_atom_of_its_element": {"Ba 5d": 0.21, "Pt 5d": 0.27, "Sb 5s": 0.033, "Sb 5p": 0.35}}, "ground_state": {"method": "r²SCAN+rVV10", "program": "our DFT code", "energy_above_hull_meV_per_atom": 39, "magnetic_order": "none"}, "notes_on_the_results": {"notes": ["Within 1.5 eV of the Fermi level the density of states, per eV and atom and averaged over about 0.1 eV, is highest (0.75) at −1.45 eV. Within 1.5 eV of the Fermi level it is lowest (0.30) at +1.45 eV."]}, "run_times": {"this_property": ["Our DFT code, r²SCAN+rVV10 single point with density of states, 2 runs (11 atoms, 8×8×8 k-mesh, 14×14×14 k-mesh for the density of states): 78 to 82 s each on 16 vCPUs (AMD EPYC).", "Of these, the runs added for the analysis of the shells (methods run: r²SCAN+rVV10) used 21 vCPU-minutes.", "Of these, the runs added for the analysis of the Fermi level (methods run: r²SCAN+rVV10) used 22 vCPU-minutes.", "A calculation may also rest on runs that weren't added for it."]}}